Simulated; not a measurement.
{"property": "migration barrier of a dopant or an impurity", "host": "YF3", "host_structure": "orthorhombic", "guest": "He", "defect": "interstitial He", "charge": 0, "unpaired_electrons": 0, "choice_of_charge": "Only this charge was tried. It needn't be the stable one at a given Fermi level.", "definition": "The highest point of the lowest path that was found on which the guest can travel without end in at least one direction, counted from the defect's lowest form (a form is a relaxed local minimum), at a fixed charge and spin. As for diffusion in equilibrium, the path needn't pass through that form, though a guest that starts there has to get out of it first. The guest may take a host atom's site while that atom stays beside it (within 3.3 Å for the lowest form, unless the path has a lower one, and about 4.6 Å on the way, or 0.3 Å more in the larger cell). It leaves out the energy to form the defect, and any trapping at others.", "method": "Plane-wave PAW DFT in our DFT code, on the host's r²SCAN lattice, with the supercell fixed and all atoms free. Forms were relaxed from many starts and joined by climbing-image elastic bands, in r²SCAN at 420 eV, in 64 sites with one mean-value k-point. The search then went on from its low forms and hops in 256 sites with the Γ point. In all it took 75 relaxations and 29 bands in r²SCAN. r²SCAN's barrier is from single points on the deciding structures, at 520 eV with one mean-value k-point. HSE06's adds to each of those the change from r²SCAN to HSE06 in the 64-site cell, where both relaxed the forms and the bands. HSE06 had no search of its own. The barrier has no spin polarisation. Single points at 420 eV, with the searches' k-points, then tested the lowest form and the highest saddle against r²SCAN's triplet and, if that lay under 2.5 eV above, against a start with opposite spins. Warnings about magnetism can come from those. There is no zero-point, thermal, spin–orbit or added dispersion term.", "known_errors": "Against measured barriers of interstitials, r²SCAN missed 13 in covalent semiconductors, mostly silicon, by 0.11 eV on average (at worst 0.75 too low); 5 of H, Li and He in TiO₂, SnO₂ and In₂O₃ by 0.42 eV on average (at worst 1.15 too low); and 10 loosely measured ones, most in nitrides, by 0.43 eV on average (at worst 1.15 too low). HSE06 did about as well. None was of a halogen or in HfO₂, ZrO₂ or Al₂O₃, and a measured barrier can include trapping or be along a harder direction. The search can miss a lower form or path. A second one, with other random starts and twice the effort, moved 3 of 97 barriers by over 0.1 eV. VASP, on the same structures, came within 0.02 eV of 18 r²SCAN barriers of closed-shell defects in hosts with a gap, on average, and 0.11 at worst.", "migration_barrier_eV": {"r2SCAN": 0.59, "HSE06": 0.51}, "r2SCAN_barrier_is_for_travel": "along [0 1 0]", "directions": {"about": "These are r²SCAN's as relaxed, and those by extent count from form A. Directions and planes are in the conventional cell, and stand for their equivalents, which together may span more dimensions than one path does. All but the lowest had a lighter search, and so are upper bounds.", "r2SCAN_barriers_by_extent_of_travel_eV": {"along [0 1 0]": 0.59, "in all three dimensions": 0.66}}, "path": {"about": "Structures and energies here are r²SCAN's as relaxed, before the final single points, and energies count from form A. A letter stands for all of a form's copies by symmetry, and a hop may be taken either way. Up to five of the lowest forms are listed, with those on the path. Other atoms than those named may lie well off their sites.", "forms": {"A": {"r2SCAN_energy_eV": 0.0, "is": "He between the sites. Nearest to the guest are 6 F at 2.01 to 2.24 Å."}, "B": {"r2SCAN_energy_eV": 0.32, "is": "He between the sites. Nearest to the guest are 4 F at 1.99 to 2.02 Å, 1 Y at 2.07 Å and 2 F at 2.36 Å."}}, "hops": [{"hop": 1, "between": ["A", "B"], "largest_moves": "He by 2.5 Å", "r2SCAN_energies_along_it_eV": [0.0, 0.08, 0.41, 0.59, 0.52, 0.36, 0.32], "is_the_highest": true}], "a_sequence_of_hops_that_repeats": [1, 1], "at_the_highest_saddle": "Nearest to the guest are 2 F at 1.91 to 1.93 Å, 2 F at 2.17 to 2.22 Å and 1 Y at 2.32 Å."}, "r2SCAN_as_relaxed_by_sites_in_the_supercell_eV": {"64": 0.62, "256": 0.59, "64, for the larger cell's form and saddle": 0.62}, "structures": {"about": "The cells are the host's r²SCAN ones. The atoms are those within 4.5 Å of the guest, in Å from it, as r²SCAN relaxed them. The saddle needn't lie beside the lowest form.", "space_group": "Pnma (62)", "conventional_cell_ang": [[6.374, 0.0, 0.0], [0.0, 6.862, 0.0], [0.0, 0.0, 4.377]], "supercell_ang": [[12.748, 0.0, -8.754], [-12.748, 0.0, -8.754], [0.0, 13.723, 8.754]], "lowest_form": ["He 0.00 0.00 0.00", "F 0.17 1.96 0.41", "F -0.19 -1.95 -0.43", "F -1.10 -0.48 1.71", "F 1.09 0.48 -1.73", "F 2.13 -0.44 0.51", "F -2.13 0.44 -0.52", "Y 0.83 -1.74 1.93", "Y -0.84 1.74 -1.94", "F 1.03 0.44 2.68", "F -1.05 -0.44 -2.70", "Y 2.36 1.75 -0.29", "Y -2.37 -1.74 0.27", "Y -0.85 1.74 2.46", "Y 0.83 -1.73 -2.48", "F -1.08 -3.01 1.69", "F 1.07 3.02 -1.71", "F 2.13 -3.00 0.52", "F -2.15 3.01 -0.54", "F 3.03 -1.72 -1.82", "F -3.05 1.72 1.80", "F 3.32 1.72 1.79", "F -3.33 -1.72 -1.81", "F 1.04 3.02 2.73", "F -1.06 -3.02 -2.75", "F 4.23 0.44 -0.54", "F -4.25 -0.44 0.52", "F 3.03 -1.71 2.57", "F -3.04 1.72 -2.59", "F -0.14 -1.72 3.99", "F 0.13 1.72 -4.01", "Y 4.01 -1.71 0.26", "F -1.09 3.90 1.69", "F 1.07 -3.89 -1.71", "Y -4.03 1.72 -0.28", "F -2.15 0.44 3.85", "F 2.13 -0.44 -3.87", "F 2.15 3.88 0.51", "F -2.16 -3.88 -0.53"], "highest_saddle": ["He 0.00 0.00 0.00", "F -1.62 -0.72 0.72", "F 1.43 0.89 -0.95", "F 0.06 1.57 1.49", "F 1.14 -1.77 -0.71", "Y -0.04 -0.54 -2.25", "Y -0.22 -0.56 2.44", "F 1.99 -0.52 1.65", "F -1.89 0.71 -1.71", "F -0.80 2.89 -0.53", "F 0.05 -2.67 1.53", "Y 3.07 -0.53 -0.38", "F -1.93 -1.80 -1.76", "Y 1.41 2.90 0.13", "F 0.07 1.62 -2.93", "Y -3.38 -0.56 -0.43", "F -2.05 0.79 2.71", "F -3.12 1.61 0.39", "F 2.12 -0.62 -2.81", "F 3.30 1.62 0.43", "Y -1.81 2.88 1.79", "F 0.09 -2.70 -2.89", "F -2.07 -1.92 2.78", "F 1.14 0.75 3.74", "F -0.84 -3.97 -0.52", "Y 1.35 -3.95 0.14", "F -3.17 -2.74 0.39", "F 3.23 -2.68 0.40", "Y -1.80 2.89 -2.58", "F 2.38 3.02 -1.96", "F 1.15 -1.83 3.74", "F -1.12 -0.55 -4.19", "F 0.08 4.15 1.53", "F 2.35 2.89 2.45"]}, "warnings_in_any_run_including_those_set_aside": {"cutoff_below_recommended": "The cutoff of 420 eV is below the recommended 700 eV.", "changed_orbitals": "An atom's p, d or f electrons moved to other orbitals or atoms between two SCF runs.", "neb_end_point": "The first end point is at least 0.314 eV higher than another geometry on the same side of the energy maximum, so the barrier from this end point is underestimated.", "lost_moment": "An atom or the cell lost its initial magnetic moment."}, "run_times": ["a first look at one charge, with several r²SCAN relaxations side by side, in our DFT code (65 atoms): 101 s on 16 vCPUs (AMD EPYC).", "a stretch of the search, which is many r²SCAN relaxations and elastic bands, in our DFT code, 2 runs (65 to 257 atoms): 1,199 to 1,556 s each on 16 vCPUs (AMD EPYC).", "r²SCAN single point, in our DFT code, 2 runs (65 atoms): 17 s each on 16 vCPUs (AMD EPYC).", "r²SCAN single point, at the higher cutoff and on the finer mesh, in our DFT code, 3 runs (257 atoms): 74 to 86 s each on 16 vCPUs (AMD EPYC).", "relaxations in r²SCAN and then in HSE06, in our DFT code (65 atoms): 109 s on 16 vCPUs (AMD EPYC).", "elastic bands in r²SCAN and then in HSE06, with their ends' relaxations, in our DFT code, 2 runs (65 atoms): 357 to 395 s each on 16 vCPUs (AMD EPYC).", "HSE06 single point, in our DFT code (65 atoms): 98 s on 16 vCPUs (AMD EPYC).", "r²SCAN single points that test a closed shell against spin-polarised states, in our DFT code, 3 runs (65 to 257 atoms): 51 to 273 s each on 16 vCPUs (AMD EPYC)."]}